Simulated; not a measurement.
{"formula": "C26H18I2N2Pd", "space_group": "P-1", "property": "Bader charges", "method": {"name": "r²SCAN+rVV10, with Bader's analysis of the density", "program": "our DFT code", "known_error": "In our tests on over 100 crystals, our DFT code's and VASP's mean charges of an element differed by 0.01 e in the median, and by about 0.3 e at most, in perchlorates, where our DFT code's match a calculation with all the electrons."}, "notes": ["Sites are numbered by element in the order of the structure's list, and are given only where an element's atoms differ by 0.05 e or more.", "A Bader charge is not an oxidation state: in a salt it's usually smaller, and in an alloy it also counts how the atoms share the space.", "Our own script averages the atoms' charges, and gives any maximum of the density on a bond between two like atoms of a non-metal or metalloid to those atoms.", "The values leave out spin–orbit coupling.", "The remaining notes are on the crystal's structure and ground state.", "With spin–orbit coupling a gap in r²SCAN+rVV10 is usually too narrow, so it needn't be nearer the real one than the gap without."], "caution": "The crystal's structure or ground state is in some doubt; see the notes after the results.", "values": {"mean_charges_e": {"N": -1.26, "H": 0.07, "Pd": 0.49, "C": 0.06, "I": -0.39}, "charges_of_unlike_sites_e": {"C1": -0.03, "C2": 0.0, "C3": 0.5, "C4": 0.51, "C5": 0.01, "C6": -0.04, "C7": -0.02, "C8": -0.02, "C9": -0.04, "C10": -0.02, "C11": -0.03, "C12": -0.03, "C13": -0.03}, "mean_basin_volumes_Å3": {"N": 11.6, "H": 6.4, "Pd": 17.7, "C": 10.6, "I": 49.4}}, "structure": {"cell": {"a": 8.782, "b": 8.919, "c": 9.134, "alpha": 113.68, "beta": 116.22, "gamma": 95.32}, "sites": [["N", "2i", 0.0233, 0.0887, 0.2567], ["H", "2i", 0.0418, 0.325, 0.73], ["H", "2i", 0.2688, 0.854, 0.4248], ["H", "2i", 0.2903, 0.1408, 0.0292], ["H", "2i", 0.3321, 0.1671, 0.2804], ["H", "2i", 0.3573, 0.4916, 0.8823], ["H", "2i", 0.3684, 0.4506, 0.1341], ["H", "2i", 0.384, 0.615, 0.4339], ["H", "2i", 0.4389, 0.7873, -0.0171], ["H", "2i", 0.4476, 0.9243, 0.2817], ["Pd", "1a", 0, 0, 0], ["C", "2i", 0.0375, 0.2582, 0.5985], ["C", "2i", 0.1205, 0.8683, 0.562], ["C", "2i", 0.1244, 0.9517, 0.7353], ["C", "2i", 0.1797, 0.2054, 0.4152], ["C", "2i", 0.1897, 0.2972, 0.5909], ["C", "2i", 0.2774, 0.9161, 0.5589], ["C", "2i", 0.2872, 0.0772, 0.8985], ["C", "2i", 0.338, 0.2399, 0.4115], ["C", "2i", 0.3546, 0.423, 0.7522], ["C", "2i", 0.4323, 0.0377, 0.7195], ["C", "2i", 0.4365, 0.1178, 0.8904], ["C", "2i", 0.4955, 0.3601, 0.5709], ["C", "2i", 0.4955, 0.5454, 0.257], ["I", "2i", 0.0469, 0.7075, 0.9846]], "relaxed_in": "r²SCAN+rVV10", "starting_structure": "a measured one from the Crystallography Open Database"}, "ground_state": {"method": "r²SCAN+rVV10", "program": "our DFT code", "energy_above_hull_meV_per_atom": 184, "magnetic_order": "none"}, "notes_on_the_results": {"notes": ["The basins leave out 4% of the cell, where the density is under 0.001 electrons per bohr³.", "The remaining notes are on the crystal's structure and ground state.", "In our tests on crystals of molecules, so narrow a gap in r²SCAN+rVV10 was typically 25 to 40% narrower than HSE06's."]}, "run_times": {"this_property": ["Our DFT code, r²SCAN+rVV10 single point with Bader charges (49 atoms, 80 k-points): 41 s on 16 vCPUs (AMD EPYC)."]}}